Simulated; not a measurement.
{"formula": "Nb2VRu5", "space_group": "Pbam", "property": "relaxed structure and formation energy", "method": {"name": "r²SCAN", "program": "dft", "known_error": "On alloys and other crystals with few anions or none in our tests, it missed measured formation enthalpies by 0.05 eV per atom and volumes by 1.5% on average. Its competing phases and elements may have used any of our builds. Put on one zero, their energies agreed within 0.13 meV per atom in nine of ten, but about one magnetic run in fifty ended in another state."}, "notes": ["A learned potential took the relaxation's first steps, and DFT finished it. No distortion of lower symmetry was looked for, except any that an order of spins or orbitals brings, so the crystal may be unstable against one.", "The hull is built from a list of measured and predicted phases of these elements, in the same method. Most of those were relaxed by a learned potential and then loosely by DFT, which in a few left the potential's cell as it was.", "In our tests the cohesive energies of 22 transition metals missed by 0.4 eV per atom on average, and a compound carries its elements' errors in proportion.", "The states at the Fermi level are averaged over about 0.1 eV.", "A label such as Ru1 counts that element's sites, in the structure's order.", "The formation energy is relative to bcc Nb, bcc V and hcp Ru.", "Our list of phases has no other structure of this formula, so none was compared."], "values": {"formation_energy_eV_per_atom": -0.313, "energy_above_hull_meV_per_atom": 0, "cohesive_energy_eV_per_atom": 6.44, "band_gap_eV": 0.0, "states_at_fermi_level_per_eV_per_atom": 0.37, "unenhanced_sommerfeld_coefficient_mJ_per_K2_per_mol_of_atoms": 0.88, "density_g_per_cm3": 10.55, "volume_Å3_per_atom": 14.6, "magnetic_order": "none", "dimensions_of_bonding": 3, "is_polar": false, "nearest_neighbours_Å": {"V–Ru": 2.48, "Nb–Ru": 2.6}, "neighbours": {"Nb": "10 Ru at 2.60 to 2.88 Å, 2 V at 3.17 Å and 1 Nb at 3.35 Å", "V": "8 Ru (2 at 2.48, 4 at 2.55 and 2 at 2.67 Å) and 4 Nb at 3.17 Å", "Ru1": "2 V at 2.67 Å, 4 Nb at 2.70 Å and 8 Ru (2 at 2.85, 4 at 2.96 and 2 at 3.14 Å)", "Ru2": "2 V at 2.55 Å, 4 Nb at 2.60 to 2.80 Å and 7 Ru at 2.84 to 2.96 Å", "Ru3": "1 V at 2.48 Å, 4 Nb (2 at 2.61 and 2 at 2.88 Å) and 8 Ru at 2.70 to 3.14 Å"}, "lowest_mixture_of_other_formulas": [{"formula": "Nb3Ru5", "space_group": "Pbam", "share_of_atoms": 0.667, "formation_energy_eV_per_atom": -0.292, "structure_is_from": "our own calculations"}, {"formula": "V3Ru5", "space_group": "Pbam", "share_of_atoms": 0.333, "formation_energy_eV_per_atom": -0.29, "structure_is_by_analogy": true}], "energy_above_that_mixture_meV_per_atom": -22}, "structure": {"cell": {"a": 5.342, "b": 10.343, "c": 4.228}, "sites": [["Nb", "4g", 0.1521, 0.3583, 0], ["V", "2b", 0, 0, 0.5], ["Ru", "2d", 0, 0.5, 0.5], ["Ru", "4g", 0.171, 0.1052, 0], ["Ru", "4h", 0.1206, 0.7682, 0.5]], "relaxed_in": "r²SCAN", "before_relaxation": {"source": "a calculated one from the Alexandria database", "space_group": "Pbam", "cell": {"a": 5.392, "b": 10.443, "c": 4.253}, "sites": [["Nb", "4g", 0.1536, 0.3585, 0], ["V", "2b", 0, 0, 0.5], ["Ru", "2d", 0, 0.5, 0.5], ["Ru", "4g", 0.1716, 0.1052, 0], ["Ru", "4h", 0.117, 0.7673, 0.5]]}}, "notes_on_the_results": {"notes": ["The relaxed crystal is itself among the listed phases, one from Alexandria.", "No lower state came from starting with parallel spins."]}, "run_times": {"relaxation_and_ground_state": ["The learned potential PET-OMat, first guess at the structure, which DFT may not use (16 atoms): 9 s on 4 vCPUs (Intel Xeon).", "r²SCAN single point, 2 runs (16 atoms): 13 s (150 k-points, light settings) and 21 s (48 k-points, spin-polarised) on 4 vCPUs (AMD EPYC).", "r²SCAN single point, 3 runs (16 atoms): from 9 s (150 k-points, spin-polarised, light settings) to 12 s (378 k-points) on 16 vCPUs (AMD EPYC), summing to 32 s.", "r²SCAN relaxation (16 atoms, 168 k-points, 6 steps): 14 s on 16 vCPUs (AMD EPYC).", "r²SCAN single point with band energies (16 atoms, 210 k-points, bands at 195 k-points): 17 s on 16 vCPUs (AMD EPYC).", "Together these used 20 vCPU-minutes."]}}